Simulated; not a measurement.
{"formula": "La5Co2Cu5", "space_group": "C2/m", "property": "magnetic ground state among collinear orders", "method": {"name": "r²SCAN", "program": "dft", "known_error": "On metals of V to Ni other than oxides and halides in our tests, it told rightly whether a magnet has a net moment or is an antiferromagnet in 82 of 96, made strong magnets' net moments 14% too large on average, and gave moments to 13 of 22 that have no magnetic order. Its competing phases and elements may have used any of our builds. Put on one zero, their energies agreed within 0.13 meV per atom in nine of ten, but about one magnetic run in fifty ended in another state."}, "notes": ["The moments are spins alone, and a site's is that within a sphere whose radius is about 0.4 of its atom's shortest bond.", "A label such as La3 counts that element's sites, in the structure's order.", "r²SCAN puts the magnetic metals Cr, Fe and Co too low in energy beside many of their compounds, so one that has been made can seem unstable, most of all where that element is among its competing phases.", "Plain r²SCAN's moments in the antiferromagnetic metals that we tested were about right where the measured ones are large, but 1 to 2 μB too high where those are about 2 μB or less. Plain r²SCAN also gives moments, small or large, to many metals that have no magnetic order."], "caution": "Some of these results are doubtful; see the notes after them.", "structure": {"cell": {"a": 14.902, "b": 4.259, "c": 11.083, "beta": 130.05}, "sites": [["La", "2a", 0, 0, 0], ["La", "4i", 0.3078, 0, 0.419], ["La", "4i", 0.3822, 0, 0.177], ["Co", "4i", 0.3955, 0, 0.7377], ["Cu", "2c", 0, 0, 0.5], ["Cu", "4i", 0.0654, 0, 0.3309], ["Cu", "4i", 0.2877, 0, 0.8368]], "relaxed_in": "r²SCAN", "starting_structure": "a calculated one from the Alexandria database"}, "values": {"magnetic_order": "antiferromagnetic", "kind_of_order_is_decided_in_this_method": true, "net_moment_μB_per_formula_unit": 0.0, "site_moments_μB": {"La3": [0.08, -0.08], "Co": [1.14, -1.14]}, "list_of_orders": [{"order": "the ground state's order (spins opposed in none of the Co–Co pairs at 4.22 Å, all at 4.44 Å, all at 4.67 Å and all at 7.70 Å)", "energy_meV_per_magnetic_atom": -19.7}, {"order": "spins opposed in none of the Co–Co pairs at 4.22 Å, none at 4.44 Å, all at 4.67 Å and none at 7.70 Å", "energy_meV_per_magnetic_atom": -19.3}, {"order": "spins opposed in none of the Co–Co pairs at 4.22 Å, all at 4.44 Å, none at 4.67 Å and none at 7.70 Å", "energy_meV_per_magnetic_atom": -16.8}, {"order": "spins opposed in none of the Co–Co pairs at 4.22 Å, all at 4.44 Å, all at 4.67 Å and none at 7.70 Å", "energy_meV_per_magnetic_atom": -15.8}, {"order": "parallel spins", "energy_meV_per_magnetic_atom": 0}, {"order": "spins opposed in all of the Co–Co pairs at 4.22 Å, none at 4.44 Å, half at 4.67 Å and all at 7.70 Å (0.8 μB on Co)", "energy_meV_per_magnetic_atom": 27}]}, "ground_state": {"method": "r²SCAN", "program": "dft", "energy_above_hull_meV_per_atom": 118}, "notes_on_the_results": {"notes": ["By their coarse meshes of k-points, the list's energies can be several meV off.", "Spins are parallel out to 4.26 Å, and opposed in all of the Co–Co pairs at 4.49 Å and in all at 4.66 Å. The spins form alternating (001) layers, 4.0 to 4.5 Å apart.", "This is the lowest state found from 13 collinear starts. The list's distances and energies, per Co, are from rougher runs with fewer k-points, on the structure relaxed from parallel spins. With the two compared states relaxed and with the full k-points, this state lies 23 meV per Co below parallel spins. The list leaves out further states, from −9.2 up."]}}